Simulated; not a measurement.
{"formula": "YSc2N3", "space_group": "P-3m1", "property": "quasiparticle band gap", "method": {"name": "G₀W₀ from r²SCAN, without phonons or spin–orbit coupling, but for the values that name the coupling", "program": "dft", "known_error": "In our tests on 44 semiconductors without heavy atoms, none an oxide, G₀W₀ from r²SCAN missed the measured band gap by 0.15 eV on average, and was more often too wide."}, "notes": ["For the gap with spin–orbit coupling, each band edge is moved as the coupling moves it in r²SCAN.", "The DFT code gives the quasiparticle levels, and our own scripts extrapolate them in plane waves and k-points and interpolate them onto a denser mesh of k-points."], "caution": "Some of these results are doubtful; see the notes after them.", "structure": {"cell": {"a": 3.278, "c": 8.029}, "sites": [["Y", "1a", 0, 0, 0], ["Sc", "2d", "1/3", "2/3", 0.3404], ["N", "1b", 0, 0, 0.5], ["N", "2d", "1/3", "2/3", 0.8198]], "relaxed_in": "r²SCAN", "starting_structure": "a calculated one from the Open Quantum Materials Database"}, "values": {"band_gap_eV": 1.06, "gap_type": "indirect", "valence_top_at": "Γ", "conduction_bottom_at": "M", "least_direct_gap_eV": 1.87, "least_direct_gap_at": "M", "numerical_error_eV": 0.08, "quasiparticle_weight_at_valence_top": 0.74, "quasiparticle_weight_at_conduction_bottom": 0.78, "gap_between_the_same_states_in_r²SCAN_eV": 0.35, "gap_between_the_same_states_with_bare_exchange_eV": 7.7, "band_gap_with_spin_orbit_eV": 1.05, "least_direct_gap_with_spin_orbit_eV": 1.86}, "ground_state": {"method": "r²SCAN", "program": "dft", "energy_above_hull_meV_per_atom": 54, "band_gap_eV": 0.36, "magnetic_order": "none"}, "notes_on_the_results": {"notes": ["Those differ slightly, which adds to the error of any difference between the runs, and can by itself fail a check.", "On 144 k-points, with the screening and the empty bands cut off at 100 eV, G₀W₀'s gap is an unconverged 0.64 eV. Extrapolating the mesh, from 72 and 144 points, changes that by +0.06 eV. Extrapolating the basis, by runs with harder PAW files and cutoffs of up to 400 eV on a coarser mesh, and by a remainder that is fitted to higher cutoffs in small cells, changes it by +0.36 eV. The numerical error is about ±0.08 eV, mostly from the basis.", "Spin–orbit coupling changes r²SCAN's gap by under 0.02 eV."]}, "run_times": {"this_property": ["G₀W₀@r²SCAN quasiparticle energies with their ground state, 3 runs (6 atoms, 194 bands, 100 eV screening cutoff): from 7 s (16 k-points) to 25 s (144 k-points) on 4 vCPUs (Intel Xeon), summing to 47 s.", "G₀W₀@r²SCAN quasiparticle energies with their ground state, 2 runs (6 atoms, 16 k-points): 36 s (384 bands, 165 eV screening cutoff) and 2.2 min (735 bands, 260 eV screening cutoff) on 4 vCPUs (Intel Xeon).", "G₀W₀@r²SCAN quasiparticle energies with their ground state (6 atoms, 16 k-points, 1,381 bands, 400 eV screening cutoff): 2.3 min on 16 vCPUs (Intel Xeon).", "r²SCAN single point with band energies (6 atoms, 400 k-points, bands at 20 k-points): 11 s on 4 vCPUs (Intel Xeon).", "r²SCAN+SOC single point with band energies (6 atoms, 243 k-points, with a search for the band edges over many further k-points): 7 s on 16 vCPUs (Intel Xeon).", "Together these used 54 vCPU-minutes."]}}